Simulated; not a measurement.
{"formula": "BaAg2HfS4", "space_group": "I222", "property": "piezoelectric response", "method": {"name": "r²SCAN+rVV10, from the Berry phases and stresses of strained cells, the Born charges and the vibrations at Γ, at 0 K, with the response to a field in r²SCAN", "program": "dft", "known_error": "In our tests of r²SCAN on three crystals like wurtzite, d₃₃ was 2 to 20% from the measured one, and a soft crystal's coefficients, or those whose electrons' and atoms' parts largely cancel, can be much further off."}, "notes": ["The coefficients are the independent ones of one domain, in Voigt's notation, with x along a and y in the plane of a and b. e is for a held strain, and d for a free crystal. Both change sign in the inverted crystal.", "The values leave out spin–orbit coupling.", "The remaining notes are on the crystal's structure and ground state.", "r²SCAN+rVV10 puts Cu's and Ag's filled d levels too high, so such a compound's gap is typically 0.6 to 1.1 eV too narrow, and can close."], "values": {"largest_longitudinal_e_C_per_m2": 0.19, "largest_longitudinal_d_pC_per_N": 8.4, "largest_shear_d_pC_per_N": 27.3, "size_of_hydrostatic_d_pC_per_N": 0.0, "largest_longitudinal_g_mV_m_per_N": 77.1, "largest_thickness_coupling_k2_percent": 0.5, "largest_shear_thickness_coupling_k2_percent": 2.8, "largest_clamped_film_e31f_C_per_m2": 0.32, "largest_harvesting_figure_GPa": 0.86, "e_C_per_m2": {"e14": 0.12, "e25": 0.24, "e36": 0.12}, "d_pC_per_N": {"d14": 9.9, "d25": 27.3, "d36": 6.6}, "elastic_constants_GPa": {"C11": 84.3, "C12": 38.2, "C13": 31.6, "C22": 57.0, "C23": 26.1, "C33": 62.6, "C44": 11.7, "C55": 8.9, "C66": 18.8}}, "structure": {"cell": {"a": 6.613, "b": 7.233, "c": 8.242}, "sites": [["Ag", "4i", 0, 0, 0.3249], ["Ba", "2b", 0.5, 0, 0], ["Hf", "2d", 0, 0.5, 0], ["S", "8k", 0.1981, 0.3025, 0.8292]], "relaxed_in": "r²SCAN+rVV10", "starting_structure": "a calculated one from the Alexandria database"}, "ground_state": {"method": "r²SCAN+rVV10", "program": "dft", "energy_above_hull_meV_per_atom": 72, "magnetic_order": "none"}, "notes_on_the_results": {"notes": ["The longitudinal e is largest in size along (x, y, z) = (0.58, 0.58, 0.58), at +0.19 C/m². Of that, −0.43 comes from the electrons with the atoms held, and +0.62 from the atoms' shifts.", "A plate's most nearly longitudinal thickness vibration has a coupling k² of up to 0.5%, with the plate's normal along (x, y, z) = (0.53, 0.57, 0.63). Along it, the static permittivity with the cell held is 12.1, and the stiffness against stretching is 60 GPa. A shear thickness vibration's k² is up to 2.8%, with the normal along (x, y, z) = (0.75, 0.66, 0.00). Its motion is along (x, y, z) = (0.00, 0.00, 1.00), with an e of 0.18 C/m² in size and a stiffness at zero field of 10.1 GPa. The static permittivity along that normal is 12.3.", "In a film that its substrate holds in the plane, the transverse coefficient e₃₁,f, which is the charge on its faces for a stretch in the plane, is up to 0.32 C/m² in size, with the film's normal along (x, y, z) = (0.44, 0.78, 0.44). With that normal, e₃₁,f is −0.32 C/m² for a stretch along (x, y, z) = (−0.70, 0.00, 0.71), against −0.03 for one across that. Of the −0.32, +0.57 comes from the electrons with the atoms held, and −0.89 from the atoms' shifts. The harvesting figure e₃₁,f²/ε is up to 0.86 GPa, with the normal along (x, y, z) = (0.46, 0.76, 0.46), where e₃₁,f is 0.31 C/m² in size and the film's relative permittivity is 13.0.", "In size, the largest longitudinal d is 8.4 pC/N, along (x, y, z) = (0.58, 0.58, 0.58). The largest voltage coefficient g of a plate with electrodes on its faces, which is d over the free crystal's permittivity, both along its normal, is 77.1 mV m/N, along (x, y, z) = (0.60, 0.54, 0.59). The largest shear coefficient of any cut is 27.3 pC/N in size, with the field along b, and the shear in the plane normal to the field. The crystal isn't polar, so an equal pressure on all sides gives no polarisation."]}, "run_times": {"this_property": ["r²SCAN+rVV10 finite-difference Γ-point phonons with their ground state (8 atoms, 96 k-points): 65 s on 16 vCPUs (Intel Xeon).", "r²SCAN DFPT permittivity and Born charges with their ground state (8 atoms, 96 k-points, further k-points of its own for the field's response): 30 s on 16 vCPUs (Intel Xeon).", "r²SCAN+rVV10 single point with Berry-phase polarisation, 7 runs (8 atoms, 5×5×5 k-mesh): 15 to 46 s each on 4 vCPUs, summing to 3.5 min.", "Together these used 39 vCPU-minutes."]}}